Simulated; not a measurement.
{"formula": "Ba2ZrNbO6", "space_group": "Fm-3m", "property": "phonon-limited electrical resistivity", "method": {"name": "Harmonic phonons and their coupling to the electrons by linear response in r²SCAN, without spin–orbit coupling, and then the Boltzmann equation, whose result our own script scales to the converged plasma energy", "program": "dft", "known_error": "In our tests it gave 0.35 to 1.6 times the measured resistivities of 37 compounds, and typically 0.85 times."}, "notes": ["The mesh of phonons stands for a supercell 12 Å wide. The electrons' smearing of 0.4 eV, with which the phonons were calculated, can hide a weak charge-density wave. For the sums over the Fermi surface, the phonons and their coupling were interpolated onto a much denser mesh.", "The wire is a square one along an edge of the cubic cell, whose walls scatter every electron diffusely. Wires in other directions may differ: in our two tests on cubic metals, they gave up to 7% more in NiAl, and about twice as much in ReO₃.", "In our tests on 20 superconductors, λ in r²SCAN was typically 1.5 times the value inferred from experiment."], "caution": "Some of these results are doubtful; see the notes after them.", "structure": {"cell": {"a": 8.303}, "sites": [["Ba", "8c", 0.25, 0.25, 0.25], ["Zr", "4a", 0, 0, 0], ["Nb", "4b", 0.5, 0.5, 0.5], ["O", "24e", 0.2548, 0, 0]], "relaxed_in": "r²SCAN", "starting_structure": "a calculated one from the Alexandria database"}, "values": {"resistivity_300K_microohm_cm": 17, "resistivity_rise_300K_percent_per_K": 0.48, "resistivity_77K_microohm_cm": 1.1, "resistivity_of_8nm_wire_along_best_of_three_axes_300K_microohm_cm": 33, "current_weighted_mean_free_path_300K_nm": 14, "drude_lifetime_300K_fs": 25, "electronic_thermal_conductivity_by_wiedemann_franz_300K_W_per_m_K": 43, "plasma_energy_eV": 3.4, "root_mean_square_fermi_speed_1e6_m_per_s": 0.53, "states_of_both_spins_at_fermi_level_per_eV_per_atom": 0.23, "electron_phonon_coupling_lambda": 0.19, "transport_electron_phonon_coupling": 0.22, "phonon_energy_below_which_half_of_the_transport_coupling_lies_meV": 43, "phonon_energy_below_which_half_of_the_resistivity_at_77K_lies_meV": 12}, "ground_state": {"method": "r²SCAN", "program": "dft", "energy_above_hull_meV_per_atom": 19, "magnetic_order": "none"}, "notes_on_the_results": {"notes": ["In μΩ cm, the resistivity is 1207 times the transport coupling, λ_tr, over the square of the plasma energy in eV, times 0.78 for how fully 300 K excites the phonons, and times 0.96 for the rest: the current favours the states that scatter least, and the bands change within kT of the Fermi level. The rise with temperature and the value at 77 K are by Ziman's formula, which at 77 K lay 10 to 80% above the full Boltzmann equation in our tests.", "The mean free path isn't scaled to the converged plasma energy, and its convergence with the mesh for the Fermi surface wasn't checked. With an eighth of the points on the mesh for the Fermi surface, the resistivity comes out 2% lower, and the wire's differs by 1%. The full mesh's density of states is within 3% of the converged one. The phonons' own mesh wasn't refined."]}, "run_times": {"this_property": ["r²SCAN single point, 2 runs (10 atoms): 6 s (4×4×4 k-mesh) and 12 s (9×9×9 k-mesh) on 4 vCPUs (Intel Xeon).", "r²SCAN relaxation (10 atoms, 7×7×7 k-mesh, 2 steps): 9 s on 4 vCPUs (Intel Xeon).", "r²SCAN DFPT electron–phonon coupling with its ground state, Boltzmann resistivity and Eliashberg equations (10 atoms, 6×6×6 k-mesh, 2×2×2 q-mesh, 18×18×18 fine k- and q-mesh): 5.0 min on 16 vCPUs (AMD EPYC).", "Together these used 82 vCPU-minutes."]}}